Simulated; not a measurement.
{"formula": "CsGdCdTe3", "space_group": "Cmcm", "property": "lattice thermal conductivity", "of": {"temperature_K": 600}, "method": {"name": "the phonons' Boltzmann equation with three-phonon, four-phonon and isotope scattering but none by spins, and wave-like tunnelling between branches, on forces from r²SCAN+rVV10", "program": "The DFT code, phono3py 4.13 and FourPhonon 1.3, with our own scripts for the force constants", "known_error": "In our tests near 300 K, some in PBEsol, crystals that were too anharmonic for this method or had imaginary modes came out at 0.3 to 4 times the measured value."}, "notes": ["An element's sites are numbered in the order in which the structure lists them.", "Wavevectors q are in the reciprocal axes of the conventional cell.", "The values leave out spin–orbit coupling.", "The remaining notes are on the crystal's structure and ground state.", "The gap in r²SCAN+rVV10 is typically 20 to 30% too narrow, by our tests.", "With spin–orbit coupling a gap in r²SCAN+rVV10 is usually too narrow, so it needn't be nearer the real one than the gap without.", "r²SCAN+rVV10 can choose the wrong magnetic order, or give one to a crystal that really has none."], "caution": "Some of these results are doubtful; see the notes after them.", "structure": {"cell": {"a": 4.526, "b": 16.703, "c": 11.843}, "sites": [["Cs", "4c", 0, 0.2519, 0.25], ["Gd", "4a", 0, 0, 0], ["Cd", "4c", 0, 0.5407, 0.25], ["Te", "4c", 0, 0.9356, 0.25], ["Te", "8f", 0, 0.3743, 0.5471]], "relaxed_in": "r²SCAN+rVV10", "starting_structure": "a measured one from the Crystallography Open Database"}, "values": {"conductivity_W_per_m_K": null}, "ground_state": {"method": "r²SCAN+rVV10", "program": "dft", "energy_above_hull_meV_per_atom": 0, "magnetic_order": "antiferromagnetic"}, "notes_on_the_results": {"notes": ["The conductivity isn't settled, since in displacements as large as thermal motion's at 600 K the cubic forces are 31.9% of the harmonic ones, and we trust force constants of the lattice at rest only up to 30%. Its phonons' widths are on average 5.2% of their frequencies. The fitted force constants give no imaginary phonon.", "The solution itself came to 0.51 W/(m K), as a mean over directions. That and the figures below may be far off, and count as no values. In our tests, crystals that were too anharmonic mostly came out at 0.4 to 0.9 times their measured conductivities, but CuI at 4 times. The force constants were fitted to the forces in 58 randomly displaced supercells, with Born charges found by perturbation theory with PBEsol, on the crystal as relaxed in that.", "By direction, the solution came to 0.73 W/(m K) along a, 0.25 along b and 0.54 along c.", "The forces are those of the antiferromagnetic state that was calculated, at 0 K. Its spins then have less symmetry than the crystal, so the fit averages the force constants over their domains, and misses the harmonic forces by 0.7%. Heat that the spins carry is left out, and so is their scattering of phonons. That scattering would lower the lattice's part, above all where the spins are disordered. In our test at 300 K, MnF₂, MnO and MnTe, and NiO and Fe₂O₃ with a U, came out at 0.7 to 1.4 times their measured conductivities, but Cr₂O₃ at 3.4 times.", "The heat capacity is 1.11 MJ/(m³ K). In displacements as large as classical thermal motion's, the cubic forces are 32% of the harmonic ones. The strongest bonds set that figure, which says little of a loosely held atom. Over all the modes, most of which carry little heat, the phonons' widths are on average 5.2% of their frequencies. Four-phonon collisions make 21% of the scattering of those that carry the heat.", "Half of the heat is carried by phonons below 29 cm⁻¹, and nine tenths below 77, in a spectrum that reaches 170. Half is carried by free paths of over 7.0 nm, in modes that hold 2.2% of the heat capacity. Half is carried by phonons that are faster than 1.3 km/s, and half by those that live longer than 5.5 ps. These medians follow whichever modes still carry the heat, so more scattering can raise them. Those figures are of the mean over directions. In the worst one, half of the heat is carried by modes that hold 0.54% of the heat capacity, and the carriers' velocities have a median component that way of 0.73 km/s, and their lifetimes a median of 6.8 ps. In the best, those are 1.5%, 1.1 km/s and 5.4 ps.", "By frequency, in steps of 20 cm⁻¹ from zero, the shares of the heat are 28, 40, 15, 8, 2 and 2%, with 4% above 120. By branch, counted from the lowest at each wavevector, the first 6 carry 18, 18, 21, 8, 8 and 2%, and the other 30 together 25%.", "These are the 8 modes with the largest shares of the heat on this mesh of 750 wavevectors, each with its number of equivalent wavevectors, its frequency, speed and lifetime, and their joint share: branch 3 at q = (1/15, 0, 0), ×2, 14 cm⁻¹, 2.8 km/s, 37 ps, 3.3%; branch 3 at q = (0, 0, 1/5), ×2, 18 cm⁻¹, 2.8 km/s, 15 ps, 1.6%; branch 3 at q = (1/15, 1/5, 1/5), ×8, 23 cm⁻¹, 2.5 km/s, 7.2 ps, 1.6%; branch 2 at q = (1/15, 0, 1/5), ×4, 14 cm⁻¹, 1.8 km/s, 24 ps, 1.5%; branch 3 at q = (1/15, 0, 1/5), ×4, 21 cm⁻¹, 2.6 km/s, 11 ps, 1.5%; branch 3 at q = (1/15, 1/5, 0), ×4, 17 cm⁻¹, 2.6 km/s, 10 ps, 1.4%; branch 2 at q = (1/15, 1/5, 1/5), ×8, 16 cm⁻¹, 1.7 km/s, 12 ps, 1.3%; branch 3 at q = (0, 1/5, 1/5), ×4, 19 cm⁻¹, 2.6 km/s, 9.1 ps, 1.3%. The modes nearest Γ also stand for the longer waves that the mesh misses, so their shares, and those of the lowest frequencies, depend on the mesh. The four-phonon rates are sampled at random, so the lifetime and share of a mode that is scattered mostly that way can be far off.", "It would be 25% higher without four-phonon scattering, the same with one isotope of each element, and the same by relaxation times, which treat every collision as resisting the flow. Tunnelling between modes gives 19% of it, or 0.10 W/(m K), which is left out of the shares of the heat above. Our own correction for the longest sound waves, which phono3py's mesh samples poorly, gives 7% of the conductivity. In grains of 100 nm, whose walls scatter every phonon, it is 0.46 W/(m K), or 90% as much. That includes 0.10 W/(m K) of tunnelling, which was calculated again with the walls' scattering added to the modes' widths. Of the heat in those grains, tunnelling aside, half is carried below 32 cm⁻¹ and nine tenths below 79, and the lowest three branches carry 53%. With tunnelling, the conductivity within such a grain is 0.65 W/(m K) along a, 0.22 along b and 0.49 along c. Tunnelling isn't calculated again for the mean values without four-phonon scattering and with one isotope of each element, but is held at 0.10 W/(m K).", "By the fitted force constants, the lowest optical mode at Γ is 28 cm⁻¹, with 43% of its kinetic energy on Te (32% on Te2 and 11% on Te1), 29% on Gd and 27% on Cs; and the lowest mode of the waves that double the cell, at q = (0, 0, 1/2), is 17 cm⁻¹, moving the atoms mostly along b, with 49% of its kinetic energy on Te (34% on Te2 and 15% on Te1), 20% on Gd, 19% on Cs and 11% on Cd. Under 40 cm⁻¹ the fit can be off by tens of cm⁻¹, and can hide a weak instability. A mode can be low because its atoms are heavy, so these shares needn't show which atom is held most loosely.", "At 600 K its phonons are strongly damped. Heat then also shifts their frequencies, which is left out, and can change the value by a third or more.", "A separate calculation of its harmonic spectrum, by frozen waves, found no imaginary mode at its own wavevectors.", "The remaining notes are on the crystal's structure and ground state.", "The ground state's band edges weren't searched for again with spin–orbit coupling, so its gap with that may be too wide."]}, "run_times": {"this_property": ["Drawing of randomly displaced supercells: 2 s on 4 vCPUs (AMD EPYC).", "r²SCAN+rVV10 single point, 62 runs (spin-polarised): from 62 s (72 atoms, 4 k-points) to 4.5 min (120 atoms, 2×2×2 k-mesh) on 16 vCPUs (AMD EPYC), summing to 1.8 h.", "PBEsol single point (24 atoms, 12 k-points, spin-polarised): 25 s on 4 vCPUs (AMD EPYC).", "PBEsol single point (24 atoms, 64 k-points, spin-polarised): 36 s on 16 vCPUs (AMD EPYC).", "PBEsol relaxation, 2 runs (24 atoms, spin-polarised): 32 s (48 k-points, 2 steps) and 42 s (24 k-points, 7 steps) on 16 vCPUs (AMD EPYC).", "PBEsol single point with band energies, 2 runs (24 atoms, 48 k-points, spin-polarised): 72 s (bands at 29 k-points) and 84 s (bands at 69 k-points) on 16 vCPUs (AMD EPYC).", "PBEsol DFPT permittivity and Born charges with their ground state (24 atoms, 36 k-points, further k-points of its own for the field's response, spin-polarised): 6.5 min on 16 vCPUs (AMD EPYC).", "phono3py and FourPhonon, phonon Boltzmann transport with three-phonon scattering and randomly sampled four-phonon processes, after a fit of force constants to given forces (12 atoms, 750 three-phonon q-points): 5.6 min on 16 vCPUs (AMD EPYC).", "Together these used 34 vCPU-hours."]}}